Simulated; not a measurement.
{"formula": "CuInMo2O8", "space_group": "C2/c", "property": "lattice thermal conductivity", "of": {"temperature_K": 300}, "method": {"name": "the phonons' Boltzmann equation with three-phonon, four-phonon and isotope scattering, and wave-like tunnelling between branches, on forces from r²SCAN", "program": "The DFT code, phono3py 4.13 and FourPhonon 1.3, with our own scripts for the force constants", "known_error": "In our test of r²SCAN near 300 K on 44 crystals that are bonded in three dimensions, it lay typically 13% above single crystals' measured values and 50% above polycrystals', and one in ten was off by a factor of 2."}, "notes": ["The conductivity is a mean over directions, for the perfect lattice as it is at 0 K, whether or not that survives to this temperature.", "The force constants were fitted to the forces in 70 randomly displaced supercells, with Born charges found by perturbation theory with r²SCAN.", "The strongest bonds set the cubic forces' share, which says little of a loosely held atom.", "The carriers' medians are weighted by the heat that each mode carries, and that of the free path needn't be the product of the other two. These medians follow whichever modes still carry the heat, so more scattering can raise them.", "The carriers' speed along a direction is only its part that way, and the figures that name no direction are of the mean.", "Branches are counted from the lowest at each wavevector.", "The phonons' mesh has 270 wavevectors, and a listed mode's share of the heat is that of all its equivalent wavevectors together. The modes nearest Γ also stand for the longer waves that the mesh misses, so their shares, and those of the lowest frequencies, depend on the mesh.", "Tunnelling between branches is in the conductivity, and is left out of the shares of the heat and of the medians.", "Wavevectors q are in the reciprocal axes of the conventional cell. After ≡ comes the shortest equivalent one.", "The remaining notes are on the crystal's structure and ground state.", "r²SCAN puts Cu's and Ag's filled d levels too high, so such a compound's gap is typically 0.8 to 1.5 eV too narrow, and can close."], "values": {"conductivity_W_per_m_K": 3.3, "conductivity_by_axis_W_per_m_K": {"a": 3.0, "b": 1.9, "c": 5.1}, "isotopically_pure_conductivity_W_per_m_K": 3.3, "conductivity_in_100_nm_grains_W_per_m_K": 2.7, "conductivity_by_axis_within_one_100_nm_grain_W_per_m_K": {"a": 2.4, "b": 1.6, "c": 4.2}, "frequency_below_which_heat_is_carried_in_100_nm_grains_cm-1": {"50%": 72, "90%": 264}, "percent_of_heat_by_the_lowest_three_branches_in_100_nm_grains": 57, "lattice_thermal_diffusivity_mm2_per_s": 1.2, "isochoric_heat_capacity_MJ_per_m3_K": 2.75, "heat_carriers": {"median_free_path_nm": 15, "median_speed_km_per_s": 2.6, "median_lifetime_ps": 5.7, "percent_of_heat_capacity_that_carries_half_the_heat": 1.1}, "heat_carriers_along_the_best_direction": {"median_speed_km_per_s": 2.2, "median_lifetime_ps": 5.0, "percent_of_heat_capacity_that_carries_half_the_heat": 0.9}, "heat_carriers_along_the_worst_direction": {"median_speed_km_per_s": 1.9, "median_lifetime_ps": 7.6, "percent_of_heat_capacity_that_carries_half_the_heat": 0.28}, "frequency_below_which_heat_is_carried_cm-1": {"50%": 60, "90%": 227}, "percent_of_heat_by_frequency_cm-1": {"0 to 50": 40, "50 to 100": 33, "100 to 150": 10, "150 to 200": 6, "200 to 250": 3, "250 to 300": 2, "300 to 350": 2, "over 350": 5}, "percent_of_heat_by_branch": {"1": 22, "2": 24, "3": 19, "4": 4, "5": 3, "6": 2, "7 to 72": 26}, "modes_that_carry_the_most_heat": [{"branch": 3, "at": "q = (0, 0, 1/9)", "equivalent_wavevectors": 2, "frequency_cm-1": 49, "speed_km_per_s": 6.2, "lifetime_ps": 18, "percent_of_heat": 4.5}, {"branch": 3, "at": "q = (1/5, 0, 0)", "equivalent_wavevectors": 2, "frequency_cm-1": 41, "speed_km_per_s": 5.6, "lifetime_ps": 17, "percent_of_heat": 3.2}, {"branch": 1, "at": "q = (1/5, 1/3, 0)", "equivalent_wavevectors": 4, "frequency_cm-1": 31, "speed_km_per_s": 2.6, "lifetime_ps": 29, "percent_of_heat": 2.7}, {"branch": 3, "at": "q = (1/5, 0, −1/9)", "equivalent_wavevectors": 2, "frequency_cm-1": 60, "speed_km_per_s": 5.3, "lifetime_ps": 11, "percent_of_heat": 1.9}, {"branch": 2, "at": "q = (0, 0, 1/9)", "equivalent_wavevectors": 2, "frequency_cm-1": 24, "speed_km_per_s": 3.2, "lifetime_ps": 24, "percent_of_heat": 1.6}, {"branch": 2, "at": "q = (1/5, 0, 0)", "equivalent_wavevectors": 2, "frequency_cm-1": 22, "speed_km_per_s": 3.3, "lifetime_ps": 26, "percent_of_heat": 1.6}, {"branch": 1, "at": "q = (0, 0, 1/9)", "equivalent_wavevectors": 2, "frequency_cm-1": 23, "speed_km_per_s": 3.2, "lifetime_ps": 24, "percent_of_heat": 1.6}, {"branch": 1, "at": "q = (1/5, 1/3, −1/9)", "equivalent_wavevectors": 4, "frequency_cm-1": 37, "speed_km_per_s": 2.6, "lifetime_ps": 20, "percent_of_heat": 1.5}], "heat_capacity_weighted_anharmonic_linewidth_percent_of_frequency": 2.7, "cubic_forces_at_classical_thermal_displacements_percent_of_harmonic": 15, "four_phonon_percent_of_heat_carrying_phonons_scattering": 11, "tunnelling_percent_of_conductivity": 15}, "structure": {"cell": {"a": 9.552, "b": 11.612, "c": 4.94, "beta": 91.05}, "sites": [["Cu", "4e", 0, 0.1559, 0.25], ["In", "4e", 0, 0.6571, 0.25], ["Mo", "8f", 0.2398, 0.0915, 0.7515], ["O", "8f", 0.1175, 0.1883, 0.5927], ["O", "8f", 0.1299, 0.3152, 0.1018], ["O", "8f", 0.1456, 0.4489, 0.5556], ["O", "8f", 0.1397, 0.0518, 0.0567]], "relaxed_in": "r²SCAN", "starting_structure": "a measured one from the Crystallography Open Database"}, "ground_state": {"method": "r²SCAN", "program": "dft", "energy_above_hull_meV_per_atom": 0, "magnetic_order": "none"}, "notes_on_the_results": {"notes": ["The conductivity would be 12% higher without four-phonon scattering, and unchanged in the relaxation-time approximation.", "Our own correction for the longest sound waves, which phono3py's mesh samples poorly, gives 11% of the conductivity.", "The grains' walls are taken to scatter every phonon. The conductivity in grains includes 0.49 W/(m K) of tunnelling, which was calculated again with the walls' scattering added to the modes' widths. The values by axis within one grain include tunnelling.", "Tunnelling isn't calculated again for the mean values without four-phonon scattering and with one isotope of each element, but is held at 0.49 W/(m K).", "By the fitted force constants, the lowest optical mode at Γ is 71 cm⁻¹, with 40% of its kinetic energy on In, 31% on Cu and 20% on Mo; and the lowest mode of the waves that double the cell, at the zone-boundary point q = (1, 0, 0) ≡ (0, 1, 0), is 48 cm⁻¹, with 46% of its kinetic energy on Mo, 28% on In, 13% on Cu and 13% on O. A mode can be low because its atoms are heavy, so these shares needn't show which atom is held most loosely.", "A separate calculation of its harmonic spectrum, by frozen waves, found no imaginary mode at its own wavevectors."]}, "run_times": {"this_property": ["Drawing of randomly displaced supercells: 3 s on 4 vCPUs (Intel Xeon).", "r²SCAN single point, 74 runs: from 16 s (72 atoms, 2×2×2 k-mesh) to 77 s (120 atoms, 12 k-points) on 16 vCPUs, summing to 42 min.", "r²SCAN DFPT permittivity and Born charges with their ground state (24 atoms, 144 k-points, further k-points of its own for the field's response): 2.5 min on 16 vCPUs (AMD EPYC).", "phono3py and FourPhonon, phonon Boltzmann transport with three-phonon scattering and randomly sampled four-phonon processes, after a fit of force constants to given forces (24 atoms, 270 three-phonon q-points): 6.4 min on 16 vCPUs (AMD EPYC).", "Together these used 14 vCPU-hours."]}}